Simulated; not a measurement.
{"formula": "HfRhSn", "space_group": "F-43m", "property": "relaxed structure and formation energy", "method": {"name": "r²SCAN", "program": "dft", "known_error": "On alloys and other crystals with few anions or none in our tests, it missed measured formation enthalpies by 0.05 eV per atom and volumes by 1.5% on average. Its competing phases and elements may have used any of our builds. Put on one zero, their energies agreed within 0.13 meV per atom in nine of ten, but about one magnetic run in fifty ended in another state."}, "notes": ["A learned potential took the relaxation's first steps, and DFT finished it. No distortion of lower symmetry was looked for, except any that an order of spins or orbitals brings, so the crystal may be unstable against one.", "The values with spin–orbit coupling rest on a further run, with no atom moved. All the others leave it out.", "The hull is built from a list of measured and predicted phases of these elements, in the same method. Most of those were relaxed by a learned potential and then loosely by DFT, which in a few left the potential's cell as it was.", "In our tests the cohesive energies of 22 transition metals missed by 0.4 eV per atom on average, and a compound carries its elements' errors in proportion.", "The states at the Fermi level are averaged over about 0.1 eV.", "The formation energy is relative to hcp Hf, fcc Rh and grey Sn.", "r²SCAN puts grey tin, the reference for Sn, about 0.1 eV per atom too far below white tin, the metal (against the real difference in Mehl et al., arXiv:2010.07168). So a metal's formation energy can be about 0.1 eV too high for each Sn atom, as our fit to measured intermetallics also finds, with a wide scatter. That changes its energy above the hull only where elemental Sn is a competing phase."], "values": {"formation_energy_eV_per_atom": -0.749, "energy_above_hull_meV_per_atom": 24, "cohesive_energy_eV_per_atom": 5.77, "band_gap_eV": 0.0, "states_at_fermi_level_per_eV_per_atom": 1.19, "unenhanced_sommerfeld_coefficient_mJ_per_K2_per_mol_of_atoms": 2.81, "density_g_per_cm3": 10.62, "volume_Å3_per_atom": 20.85, "magnetic_order": "none", "formation_energy_with_spin_orbit_eV_per_atom": -0.749, "band_gap_with_spin_orbit_eV": 0.0, "states_at_fermi_level_with_spin_orbit_per_eV_per_atom": 1.21, "dimensions_of_bonding": 3, "is_polar": false, "nearest_neighbours_Å": {"Hf–Rh": 2.73, "Rh–Sn": 2.73}, "neighbours": {"Hf": "4 Rh at 2.73 Å and 6 Sn at 3.15 Å", "Rh": "4 Hf at 2.73 Å and 4 Sn at 2.73 Å", "Sn": "4 Rh at 2.73 Å and 6 Hf at 3.15 Å"}, "lowest_mixture_of_other_formulas": [{"formula": "Hf2Rh3Sn2", "space_group": "R3m", "share_of_atoms": 0.778, "formation_energy_eV_per_atom": -0.844, "structure_is_by_analogy": true}, {"formula": "Hf5Sn4", "space_group": "P6_3/mcm", "share_of_atoms": 0.167, "formation_energy_eV_per_atom": -0.436, "structure_is_from": "the Materials Project"}, {"formula": "HfSn2", "space_group": "P6_222", "share_of_atoms": 0.056, "formation_energy_eV_per_atom": -0.264, "structure_is_from": "the Materials Project"}], "energy_above_that_mixture_meV_per_atom": -5}, "structure": {"cell": {"a": 6.302}, "sites": [["Hf", "4a", 0, 0, 0], ["Rh", "4c", 0.25, 0.25, 0.25], ["Sn", "4b", 0.5, 0.5, 0.5]], "relaxed_in": "r²SCAN", "before_relaxation": {"source": "a calculated one from the Open Quantum Materials Database", "space_group": "F-43m", "cell": {"a": 6.33}, "sites": [["Hf", "4a", 0, 0, 0], ["Rh", "4c", 0.25, 0.25, 0.25], ["Sn", "4b", 0.5, 0.5, 0.5]]}}, "notes_on_the_results": {"notes": ["The crystal lies 24 meV per atom above another structure of this formula, one from the Materials Project in space group P-62c. That structure has a formation energy of −0.773 eV per atom and 18.6 Å³ per atom, and is listed with 18 atoms in its primitive cell. On its own mesh of k-points, that structure's gap is zero in r²SCAN. The Materials Project or the COD lists a sample in that space group.", "No lower state came from starting with parallel or opposed spins."]}, "run_times": {"relaxation_and_ground_state": ["The learned potential PET-MAD, first guess at the structure, which DFT may not use (3 atoms): 15 s on 4 vCPUs (AMD EPYC).", "r²SCAN single point, 11 runs: from 5 s (3 atoms, 8×8×8 k-mesh, light settings) to 18 s (6 atoms, 256 k-points, spin-polarised, light settings) on 4 vCPUs (AMD EPYC), summing to 1.8 min.", "r²SCAN relaxation, 2 runs (3 atoms, 4 steps): 7 s (9×9×9 k-mesh) and 10 s (15×15×15 k-mesh) on 4 vCPUs (AMD EPYC).", "r²SCAN single point with band energies (3 atoms, 9×9×9 k-mesh, bands at 132 k-points): 9 s on 4 vCPUs (AMD EPYC).", "r²SCAN single point with density of states (3 atoms, 13×13×13 k-mesh): 12 s on 4 vCPUs (AMD EPYC).", "r²SCAN+SOC single point with density of states (3 atoms, 13×13×13 k-mesh): 12 s on 16 vCPUs (AMD EPYC).", "Together these used 14 vCPU-minutes."]}}